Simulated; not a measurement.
{"formula": "Ga4TiO8", "space_group": "C2/m", "property": "Bader charges", "method": {"name": "r²SCAN, with Bader's analysis of the density", "program": "our DFT code", "known_error": "In our tests on over 100 crystals, our DFT code's and VASP's mean charges of an element differed by 0.01 e in the median, and by about 0.3 e at most, in perchlorates, where our DFT code's match a calculation with all the electrons."}, "notes": ["Sites are numbered by element in the order of the structure's list, and are given only where an element's atoms differ by 0.05 e or more.", "A Bader charge is not an oxidation state: in a salt it's usually smaller, and in an alloy it also counts how the atoms share the space.", "Our own script averages the atoms' charges, and gives any maximum of the density on a bond between two like atoms of a non-metal or metalloid to those atoms.", "The remaining notes are on the crystal's structure and ground state.", "The gap in r²SCAN is typically 20 to 30% too narrow, by our tests."], "values": {"mean_charges_e": {"Ga": 1.99, "Ti": 2.38, "O": -1.29}, "charges_of_unlike_sites_e": {"Ga1": 2.03, "Ga2": 1.95, "O1": -1.31, "O2": -1.27, "O3": -1.33, "O4": -1.25}, "mean_basin_volumes_Å3": {"Ga": 7.8, "Ti": 6.8, "O": 13.2}}, "structure": {"cell": {"a": 12.234, "b": 3.023, "c": 9.494, "beta": 124.29}, "sites": [["Ga", "4i", 0.2402, 0, 0.6362], ["Ga", "4i", 0.4643, 0, 0.2877], ["Ti", "2a", 0, 0, 0], ["O", "4i", 0.1075, 0, 0.689], ["O", "4i", 0.1657, 0, 0.2201], ["O", "4i", 0.3546, 0, 0.5406], ["O", "4i", 0.4428, 0, 0.0794]], "relaxed_in": "r²SCAN", "starting_structure": "a calculated one from the Materials Project"}, "ground_state": {"method": "r²SCAN", "program": "our DFT code", "energy_above_hull_meV_per_atom": 5, "magnetic_order": "none"}, "run_times": {"this_property": ["Our DFT code, r²SCAN single point with Bader charges (13 atoms, 240 k-points): 24 s on 4 vCPUs (Intel Xeon)."]}}